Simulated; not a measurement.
{"formula": "FeNi4Ga", "space_group": "C2/m", "property": "magnetic moments under pressure", "method": {"name": "r²SCAN, from cells of slightly less and more volume with the shape and atoms relaxed, at 0 K", "program": "dft", "known_error": "In our tests of r²SCAN on three strongly magnetic metals, the net moment's fall with pressure was within 12% of the measured one in two of them, but three times too small in YFe₂, and in 29 crystals whose d ln m/d ln V was 1 or more, another meta-GGA found no magnetic order in half, and typically differed by a factor of two in the rest."}, "notes": ["The remaining notes are on the crystal's structure and ground state.", "r²SCAN puts the magnetic metals Cr, Fe and Co too low in energy beside many of their compounds, so one that has been made can seem unstable, most of all where that element is among its competing phases.", "r²SCAN can give a metal moments that are too large, or that the real one lacks, and can choose the wrong order."], "caution": "The crystal's structure or ground state is in some doubt; see the notes after the results.", "structure": {"cell": {"a": 8.373, "b": 2.598, "c": 6.735, "beta": 113.49}, "sites": [["Fe", "2a", 0, 0, 0], ["Ni", "4i", 0.3322, 0, 0.1641], ["Ni", "4i", 0.3364, 0, 0.6704], ["Ga", "2c", 0, 0, 0.5]], "relaxed_in": "r²SCAN", "starting_structure": "a calculated one from the Alexandria database"}, "values": {"log_moment_slope_with_log_volume": 0.95, "hydrostatic_bulk_modulus_GPa": 193}, "ground_state": {"method": "r²SCAN", "program": "dft", "energy_above_hull_meV_per_atom": 81, "magnetic_order": "antiferromagnetic", "kind_of_order_is_decided_in_this_method": false}, "notes_on_the_results": {"notes": ["With 2% less and more volume (steps of 0.02 in ln V), and the shape and atoms relaxed, in the same magnetic order, the pressure changes by +4.04 and −3.67 GPa, which is a bulk modulus of 193 GPa. Each 1% of volume changes a by 0.33%, b by 0.36% and c by 0.29%, and the angles too.", "The integral of the spin density's size, which is 0.92 μB per atom, changes by −1.89% when squeezed and by +1.90% when stretched, so d ln m/d ln V is 0.95.", "The remaining notes are on the crystal's structure and ground state.", "The magnetic order is undecided, since the lowest states are too close to rank with confidence."]}, "run_times": {"this_property": ["r²SCAN relaxation in a fixed cell, 9 runs (12 atoms, 720 k-points, spin-polarised): from 27 s to 88 s (both of those: 3 steps) on 16 vCPUs, summing to 8.3 min."]}}